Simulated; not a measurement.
{"property": "capture of carriers at a defect's level", "host": "bixbyite Y₂O₃", "formula": "Y2O3", "space_group": "Ia-3", "defect": "an interstitial O", "symbol": "O_i", "level": "(+2/+1)", "series": ["Capture at the levels of O_i in bixbyite Y₂O₃", "Capture at the (+2/+1) level of O_i in bixbyite Y₂O₃, alone and with a neighbouring defect", "Capture at the (+2/+1) level of interstitials in bixbyite Y₂O₃", "Capture at the (+2/+1) level of interstitial O, in several hosts"], "method": "Every value is calculated by DFT, and not measured, in our plane-wave PAW DFT code. Each is under its method's name: the screened hybrid HSE06; DD-r²SCAN, which is r²SCAN with a share of 1/ε∞ = 0.267 of unscreened exact exchange; the middle-range hybrid HISS; or plain r²SCAN, whose gap is too narrow. The cell has 160 sites, on r²SCAN's lattice, with one mean-value k-point and smooth cutoffs centred on 510 eV (HSE06 and HISS) and 540 eV (DD-r²SCAN and r²SCAN). Each charge's start came from a search of many sites, shapes and spins in r²SCAN and HSE06, on an earlier build. HSE06 relaxed those starts. To find two states that a downhill path joins, one charge's structure is then given the other charge and relaxed. Each method relaxed both states at those spins, and followed each along the line through the minima, with closed shells kept unpolarised. Lower electronic states were searched for at both minima's structures, and not at the other points. The points take a looser SCF tolerance than the default, which moved a test's energy by under 0.2 meV. Where the carrier leaves its orbital on the defect, the difference of the two curves is extended as a straight line. Levels have Kumagai and Oba's correction (Phys. Rev. B 89, 195205), and count from that method's own band edges. The ions beyond the cell are added, as a second vibration that a point charge displaces, to the relaxation energies, Huang–Rhys factors, light, barriers and cross-sections. Cross-sections follow Alkauskas, Yan and Van de Walle (Phys. Rev. B 90, 075202), on each method's anharmonic curves. All take HSE06's electron–phonon coupling with the bands within 26 meV of the edge, uncorrected for the cell's charge, and a point charge's Sommerfeld factor at HSE06's harmonic mean mass. That analysis is by our own code. There is no spin–orbit coupling, dispersion term, vibrational entropy or narrowing of the gap by vibrations.", "lab_check": {"result": "This kind missed most of the marks that were set before it was compared with measurements. Only its levels passed. The figures are HSE06's, mostly for Si, Ge and GaN, and no gate oxide or silicon nitride was checked.", "levels": "Passed in HSE06 and DD-r²SCAN, and missed in the other two. 55 of 57 were found, and missed by 0.13 eV on average (10% of the gap), and by up to 0.67. DD-r²SCAN's missed by 0.13, HISS's by 0.18 and r²SCAN's by 0.28. Differences within a host missed by 0.14 eV, which is 90% of their mean size, though those over 0.2 eV had the right sign in 93% of pairs. The only three in oxides (Ga₂O₃ and ZnO) were all about 0.4 eV too shallow (34 to 71% of their depth). HSE06's gaps of GaN and AlN are 8% too narrow, and the other hybrids' 5 to 16% too wide. Oxides' gaps may be further off.", "relaxation_energies": "Missed. 20 were too large by 0.17 eV on average (53% of the measured mean), as an offset and not a factor, and the other hybrids' were larger still. In GaN about 0.07 eV of that comes from how the measured ones are defined. Changes within a host were good to 28%, and those over 0.1 eV had the right sign in 96% of pairs. Ten phonon energies were 37% too low, largely as they leave out the ions beyond the cell.", "light": "Missed. All 16 energies were too low, by 0.45 eV on average (17%; DD-r²SCAN's missed by 12% and HISS's by 11%) and by up to 1.3 in ZnO, though changes over 0.2 eV within a host all had the right sign. Ten widths in GaN were within 11% on average, but their order was unreliable.", "cross_sections": "Missed badly. 30 of 44 got a value. The 16 that release under three times their relaxation energy were off by a median factor of 10, and by up to 10⁵. The other 14 were off by a median factor of about 6,000, and by up to 10¹⁰ or more, nearly all too low, as were all 7 at attractive centres.", "barriers": "Missed. The cross-sections' own had a value for only 11, which missed by 0.02 eV on average, or as much as their size. Of the 16 classical barriers on the curves, 8 were under 0.1 eV, and the rest were 0.12 to 2.3 eV. So a high barrier or a small cross-section here doesn't show that the real capture is slow."}, "known_error": "A random sample, of 69 levels of 25 defects, was repeated in HSE06 in a cell about twice as large, at one k-point. In gaps over 2 eV the levels moved by 0.3% of the gap on average, the relaxation energies by 1.5% of their mean and the barriers by 5% of theirs. In narrower gaps those were 1.3%, 7% and 27%, the last mostly in a few cases. Cross-sections typically moved under twofold, but at worst by over 10⁵ (in Ge). By the later, fuller set of those repeats, about one in nine distances between the minima, and one in seven Huang–Rhys factors, moved by 10% or more. Searching 26 crossings in all coordinates changed their barriers by about 20% of their mean, and lowered 5 by over 0.1 eV. In a small cell, VASP's HSE06 repeated 172 sums of the two relaxation energies to 0.3% of their mean in the wider gaps, and to 0.5% in the narrower. In one more it ended in another electronic state, and was 55% higher. A barrier that rests on an extended curve is rough. Searching 61 defects again, with three times the random moves, found a lower state at 7 of their 183 stable charges (4%).", "definitions": "Q is the mass-weighted distance along the straight line from the higher charge's minimum (x = 0) to the lower's (x = 1). A charge's relaxation energy is its energy at the other's structure above its own minimum. Its phonon energy is from the cell's curvature along Q about that minimum, and its Huang–Rhys factor counts the phonons in its relaxation. A barrier on the curves is the least classical energy at which the two states meet, with the carrier at its band's edge. Tunnelling or a crossing off the line can make a real activation energy far lower, and a repulsive centre's field adds to it. Marcus's is (released − λ)²/4λ, for the mean relaxation energy λ, where the two are within twofold. A capture is inverted if it releases more than the final charge's relaxation energy. Light's energies are vertical ones, between the level and that band's edge. They're given where they lie in the gap and both charges keep the carrier on the defect, and don't show that it glows. A width is at half height, for a Gaussian. It takes one vibration along the line for all those in the cell, and so is narrower than they would give wherever soft and stiff ones both take part. A cross-section is for direct capture by many phonons alone, into one final structure, and is the coefficient over √(3kT/m), with the density-of-states mass. It leaves out capture through excited or hydrogen-like states, other vibrations, Auger capture and light, so a real one can be far larger. The carrier is taken to be in its band, though many oxides trap holes by themselves. A host's atom between the sites, with an empty site beside it, has sometimes just swung aside by about 1 Å, with its bonds whole. A small v is a vacancy.", "notes_with_values_in_HSE06_unless_they_name_another_method": ["In this host HSE06 traps a hole with no defect, about 0.13 eV from its band's edge. So a defect binds one only by as much as its level is deeper than that.", "Some of these results are doubtful; see the notes after them."], "band_gap_eV": {"HSE06": 5.66, "DD-r²SCAN": 6.82, "HISS": 6.42, "r²SCAN": 4.67}, "level_above_valence_band_eV": {"HSE06": 0.5, "DD-r²SCAN": 0.99, "HISS": 0.94, "r²SCAN": -0.4}, "distance_between_the_minima_u½Å": {"HSE06": 7.31, "DD-r²SCAN": 7.5, "HISS": 7.37, "r²SCAN": 7.52}, "longest_move_of_an_atom_Å": {"HSE06": 1.17, "DD-r²SCAN": 1.22, "HISS": 1.18, "r²SCAN": 1.27}, "part_of_each_relaxation_energy_from_ions_beyond_the_cell_eV": 0.29, "states": [{"charge": 2, "net_spin_μB": 0, "structure_in_HSE06": "One O lies between the sites, with 2 O at 1.43 Å and 3 Y at 2.31 to 2.88 Å.", "relaxation_is_a_rough_one_from_an_extended_curve_in": "DD-r²SCAN, HISS and r²SCAN", "relaxation_energy_eV": {"HSE06": 1.82, "DD-r²SCAN": 2.29, "HISS": 2.63, "r²SCAN": 1.51}, "phonon_energy_meV": {"HSE06": 62, "DD-r²SCAN": 62, "HISS": 69, "r²SCAN": 49}, "Huang_Rhys_factor": {"HSE06": 29.0, "DD-r²SCAN": 36.0, "HISS": 38.0, "r²SCAN": 29.0}}, {"charge": 1, "net_spin_μB": 1, "structure_in_HSE06": "One O lies 0.93 Å from a 4-fold site of O, with 1 O at 1.31 Å and 3 Y at 2.30 to 2.97 Å. Of the host's other atoms, these have drawn apart: Y–O from 2.27 to 3.14 Å.", "relaxation_energy_eV": {"HSE06": 4.4, "DD-r²SCAN": 4.64, "HISS": 4.98, "r²SCAN": 3.79}, "phonon_energy_meV": {"HSE06": 46, "DD-r²SCAN": 48, "HISS": 49, "r²SCAN": 43}, "Huang_Rhys_factor": {"HSE06": 94.0, "DD-r²SCAN": 95.0, "HISS": 100.0, "r²SCAN": 85.0}}], "electron_capture": {"reaction": "O_i(+2) + e⁻ → O_i(+1)", "centre": "attractive", "energy_released_eV": {"HSE06": 5.16, "DD-r²SCAN": 5.83, "HISS": 5.48, "r²SCAN": 5.08}, "barrier_on_the_curves_eV": {"HSE06": "not found, as the level stops moving", "DD-r²SCAN": "not found, as the level stops moving", "HISS": "not found, as the level stops moving", "r²SCAN": "not found, as the level stops moving"}, "Marcus's_barrier_eV": {"HISS": 0.18}, "emitted_light_eV": {"HSE06": 0.76, "DD-r²SCAN": 1.19, "HISS": 0.5, "r²SCAN": 1.29}, "no_cross_section": "The curves give none."}, "hole_capture": {"reaction": "O_i(+1) + h⁺ → O_i(+2)", "centre": "repulsive", "energy_released_eV": {"HSE06": 0.5, "DD-r²SCAN": 0.99, "HISS": 0.94, "r²SCAN": -0.4}, "Marcus's_barrier_eV": {"HISS": 0.54}, "absorbed_light_that_frees_the_carrier_eV": {"HSE06": 4.9, "DD-r²SCAN": 5.63, "HISS": 5.92, "r²SCAN": 3.38}, "doubts_on_the_cross_section": "The coupling was taken at a minimum beyond the stretch over which the curves follow one orbital, so it may be another orbital's.", "direct_multiphonon_cross_section_at_300_K_cm²": {"HSE06": "under 1e-24", "DD-r²SCAN": "under 1e-24", "HISS": "under 1e-24", "r²SCAN": "under 1e-24"}, "in_HSE06": {"coupling_eV_per_u½Å": 0.0067, "coupling_taken_at": "O_i(+2)", "Sommerfeld_factor_at_300_K": 0.00023}}, "agreement_between_methods": {"the_level_lies": {"in the gap's lower half": "HSE06, DD-r²SCAN and HISS", "outside the gap": "r²SCAN"}, "the_electron's_capture_is": {"inverted": "HSE06, DD-r²SCAN, HISS and r²SCAN"}, "the_hole's_capture_is": {"not inverted": "HSE06, DD-r²SCAN, HISS and r²SCAN"}, "range_of_λ_among_the_hybrids_as_percent_of_its_mean": 20}, "atoms_in_HSE06": {"orbital_that_takes_the_carrier": "By Löwdin's projections at x = 0.5 and one k-point, which can make like atoms differ, it has 34% on O1 (mostly p), 25% on O2 (mostly p) and 23% on O3 (mostly p), and 2% on the half of the atoms that is furthest from the defect.", "bonds_and_near_distances_that_change_most_Å_from_+2_to_+1": ["O3–O1 1.429 → 2.935", "Y4–O1 3.755 → 2.605", "Y3–O1 2.876 → 3.857", "Y5–O3 2.968 → 2.320", "Y2–O2 2.737 → 3.291", "Y4–O2 2.659 → 2.975"], "columns": "atom | place at x = 0, in Å from the defect's middle | move to x = 1, in Å | moments at x = 0 and 1, in μB | Bader charges likewise", "nearest_atoms": ["O1 | 0.00 0.00 0.00 | 0.86 0.72 -0.35 | 0.00 0.38 | -0.24 -0.49", "O2 | 1.39 0.19 -0.26 | 0.24 -0.51 0.01 | 0.00 0.50 | -0.72 -0.40", "O3 | -0.35 -1.38 -0.08 | -0.37 -0.36 -0.20 | 0.00 0.02 | -0.72 -1.47", "Y1 | 0.35 -0.59 -2.21 | -0.12 -0.12 0.16 | 0.00 0.01 | 2.21 2.21", "Y2 | 0.27 2.15 1.29 | 0.06 0.10 0.05 | 0.00 0.01 | 2.24 2.23", "O4 | -1.21 0.72 2.32 | 0.10 0.01 -0.11 | 0.00 0.01 | -1.47 -1.48", "Y3 | -2.42 -0.87 1.29 | 0.12 -0.04 -0.15 | 0.00 0.00 | 2.24 2.24", "Y4 | 2.68 2.11 -1.56 | 0.01 0.01 0.01 | 0.00 0.01 | 2.23 2.23", "Y5 | -2.04 -3.31 -1.58 | 0.05 0.04 0.09 | 0.00 0.00 | 2.22 2.23", "O5 | 4.15 0.98 -0.30 | 0.01 0.01 0.04 | 0.00 0.03 | -1.49 -1.48"]}, "curves_in_HSE06": {"columns": "x | Q in u½Å | the cell's energy in eV above its own minimum, of O_i(+2) | of O_i(+1). Brackets mark a point that the curve leaves out, as one charge's electrons are changing their state there or before it, and a dash one that wasn't obtained.", "points": ["-0.27 | -1.97 | 2.644 | –", "-0.21 | -1.53 | 1.437 | –", "-0.15 | -1.06 | 0.628 | –", "-0.09 | -0.66 | 0.223 | (4.178)", "0.00 | 0.00 | 0.000 | (4.106)", "0.10 | 0.73 | 0.191 | 3.004", "0.20 | 1.46 | 0.618 | 2.196", "0.30 | 2.19 | 1.128 | 1.872", "0.40 | 2.93 | 1.622 | 1.765", "0.50 | 3.66 | 1.996 | 1.629", "0.60 | 4.39 | 2.164 | 1.353", "0.70 | 5.12 | 2.106 | 0.945", "0.80 | 5.85 | 1.881 | 0.495", "0.90 | 6.58 | (1.636) | 0.138", "1.00 | 7.31 | (1.526) | 0.000", "1.10 | 8.07 | (1.645) | 0.161", "1.20 | 8.76 | (1.994) | 0.599", "1.30 | 9.53 | (2.654) | 1.388", "1.42 | 10.37 | (3.710) | 2.588"]}, "host_crystal": {"primitive_cell_Å": ["5.3045 5.3045 5.3045", "5.3045 -5.3045 -5.3045", "-5.3045 5.3045 -5.3045"], "supercell_matrix": [[-1, 1, 0], [0, -1, 1], [1, 2, 1]], "nearest_image_Å": 15, "means_over_directions_in_r²SCAN": {"optical_permittivity": 3.75, "static_permittivity": 12.8, "mean_longitudinal_optical_phonon_meV": 74}, "masses_of_one_band_and_valley_in_HSE06": {"electron": {"density_of_states": 0.52, "harmonic_mean": 0.52}, "hole": {"density_of_states": 2.9, "harmonic_mean": 2.5}}}, "notes_on_the_results": {"notes_with_values_in_HSE06_unless_they_name_another_method": ["At the other charge's structure O_i(+2) has a lower electronic state than the one whose values are given: by 0.73 eV in HSE06 (net spin 0 μB).", "In HSE06, DD-r²SCAN, HISS and r²SCAN the level stops moving along the line before it reaches the conduction band. An excited state, which an extended curve may follow, or other motions could still take it there, so this doesn't show that electrons are captured slowly.", "In HSE06 the relaxation energy of O_i(+2) is from a calculated point that the curves leave out, where the carrier has partly spread. The extended curve passes above it, at 2.00 eV, since the spreading lowers that point and the extension can overshoot.", "In HSE06, DD-r²SCAN, HISS and r²SCAN the carrier changes its orbital on the defect between the minima. The curves keep to one orbital, so barriers beyond that change are less sure.", "In HSE06, DD-r²SCAN, HISS and r²SCAN a curve has a hump between the minima, so the straight line is a poor path, and its barriers, phonon energies and cross-sections may be far off.", "In r²SCAN the level lies outside the gap, so one of the two charges would give up its carrier to a band.", "With no defect, this host traps two holes in HSE06 as an O–O bond, and this level is little deeper than that, if at all. "]}, "run_times": ["HSE06 relaxation and search for lower electronic states in our DFT code, 3 runs (161 atoms): 27 to 57 s each on one H100.", "HSE06 in our DFT code: both charges' relaxations, the points of both curves, and the searches for lower electronic states (161 atoms): 335 s on one H100.", "HSE06 relaxation of the perfect supercell, and band edges in the primitive cell, in our DFT code (160 atoms): 20 s on one H200.", "HSE06 electron–phonon couplings with the band edges in our DFT code (161 atoms): 133 s on one H100.", "DD-r²SCAN in our DFT code: both charges' relaxations, the points of both curves, and the searches for lower electronic states (161 atoms): 499 s on one H100.", "DD-r²SCAN relaxation of the perfect supercell, and band edges in the primitive cell, in our DFT code (160 atoms): 20 s on one H200.", "HISS in our DFT code: both charges' relaxations, the points of both curves, and the searches for lower electronic states (161 atoms): 410 s on one H100.", "HISS relaxation of the perfect supercell, and band edges in the primitive cell, in our DFT code (160 atoms): 37 s on one H200.", "r²SCAN in our DFT code: both charges' relaxations, the points of both curves, and the searches for lower electronic states (161 atoms): 1,651 s on 32 vCPUs (AMD EPYC 9755).", "r²SCAN relaxation of the perfect supercell, and band edges in the primitive cell, in our DFT code (160 atoms): 18 s on 32 vCPUs (AMD EPYC)."]}